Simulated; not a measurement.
{"formula": "Pd2Pt4In2B", "space_group": "I4/mmm", "property": "optical response and colour of a metal", "method": {"name": "r²SCAN", "program": "dft", "known_error": "In our tests on 21 metals, its reflectance near 633 nm missed the measured one by 4 percentage points in the median, but by 19 to 28 in copper, TiN and AuAl₂, and in an earlier test by 38 in VN."}, "notes": ["The spectrum is that of independent particles, without local fields or spin–orbit coupling. The free electrons' damping isn't calculated, but taken as 0.1 eV. The transitions between bands are smeared by 0.1 eV, and their lifetimes, which would smooth peaks and dips, are left out.", "A reflectance is a flat surface's at normal incidence, and the colour is that of its mirror reflection in daylight. They and ε are means over polarisations. The film is free-standing and has that mean ε, and the sunlight is AM1.5G. The sphere is far smaller than the wavelength, and a value for a range is a mean over photon energy.", "The lowest plasmon is taken as the first energy at which ε₁ rises through zero with an ε₂ under 2, or under 5 if that zero is sharp. The strongest peak of energy loss can lie far higher. Over 8 eV ε₁ often grazes zero, so the plasmon can be many eV wide, and another zero could have counted. Its energy hasn't been tested against measurement."], "values": {"unscreened_plasma_energy_of_free_electrons_eV": 3.99, "least_unscreened_plasma_energy_over_polarisations_eV": 3.62, "polarisation_of_plasmon_and_onset": "along c", "lowest_plasmon_eV": 21.19, "interband_onset_eV": null, "reflectance_percent": {"450 nm": 56, "550 nm": 61, "633 nm": 65, "650 nm": 65}, "permittivity_at_633_nm": {"ε1": -9.4, "ε2": 27}, "interband_ε2": {"0.5 eV": 19, "0.75 eV": 23, "1 eV": 35, "1.25 eV": 39, "1.5 eV": 38, "2 eV": 25, "3 eV": 9.5, "5 eV": 7.4}, "plasmonic_quality_−ε1/ε2_at_633_nm": 0.35, "colour_CIELAB": {"L*": 82, "a*": 1, "b*": 4, "C*": 4}, "sunlight_absorbed_by_an_opaque_piece_percent": 40, "daylight_through_a_10_nm_film_percent": 21, "width_of_hyperbolic_range_eV": 0.0, "absorption_of_a_small_sphere_in_water_um2_per_um3": {"400 to 700 nm": 17, "700 to 1350 nm": 3.4}, "mean_interband_ε2_from_800_to_2500_nm": 31}, "structure": {"cell": {"a": 5.742, "c": 8.378}, "sites": [["Pd", "4e", 0, 0, 0.2555], ["Pt", "8h", 0.2556, 0.2556, 0], ["In", "4d", 0, 0.5, 0.25], ["B", "2a", 0, 0, 0]], "relaxed_in": "r²SCAN", "starting_structure": "a calculated one from the Alexandria database"}, "ground_state": {"method": "r²SCAN", "program": "dft", "energy_above_hull_meV_per_atom": 0, "magnetic_order": "none"}, "notes_on_the_results": {"notes": ["The free electrons' plasma energy is 3.99 eV (3.6 across c and 4.6 along c). The plasmon is given for light polarised along c, where the crystal conducts best. That polarisation's ε₁ first rises through zero at 0.76 eV, but with an ε₂ of 33 that is too damped to count as a plasmon. The lowest zero that is sharp, or has little loss, is the plasmon at 21.19 eV.", "Up to 8 eV, the mean ε₂ of the transitions between bands has a local peak of 39 at 1.3 eV. For light polarised along c, the ε₂ of the transitions between bands is already over 1 at 0.3 eV, the lowest energy that is looked at, so no onset is given. A clear window, in which it stays under 1 just above the plasmon, is looked for only where the plasmon lies under 5 eV.", "At 633 nm, depending on the polarisation, it reflects 67% across c and 59% along c, a contrast of 8 points.", "The absorption of a small sphere of it in water has no strong, clear peak between 0.5 and 5 eV, but rises to 48 μm² per μm³ by 5 eV. The sphere's plasmon needs ε₁ near −3.5 and a small ε₂.", "From 1.32 eV to 1.75 eV, ε₁ is negative for one polarisation and positive for another, and that is the widest of several such stretches. But to count as hyperbolic it has to be larger in size than ε₂ in both, and no such range is 0.05 eV wide. Within that stretch it comes nearest at 1.58 eV, where ε is 8.4 + 41i across c and −5.8 + 28i along c."]}, "run_times": {"this_property": ["r²SCAN single point with independent-particle optics (9 atoms, 432 k-points, 145 bands, k·p interpolation between the k-points): 92 s on 4 vCPUs (AMD EPYC)."]}}